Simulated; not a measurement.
{"material": "amorphous AlYO₃ on monolayer MoS₂", "family": "amorphous insulators on monolayer channels", "design": {"channel": "MoS2", "host": "Y", "guest": "Al", "share": 0.5, "nitrogen": 0}, "what": "one cell of amorphous AlYO₃", "formula": "Al22Y22O66", "method": "Quenched from the melt with the learned potential PET-MAD, which also gave the vibrations, and relaxed with its cell in r²SCAN (our DFT code). The gap with vibrations is from one snapshot, so its difference from the gap at rest is noisy. A gap is at Γ. It passes over one filled level for every 20 anions, and up to as many empty ones that are spread over fewer than ten atoms. The optical permittivity is from r²SCAN in VASP.", "check_against_measurements": {"summary": "This method failed its check, against 20 barriers for holes by photoemission on MoS₂ and WS₂ of one or more layers. A change of insulator was 1.31 eV off (root mean square), where 0.5 was allowed and predicting no change gives 1.28. The values were 1.0 eV off, and the worst, one each of TiO₂ and ZnO, 2.5 eV. Three changes of channel on silica were 0.95 eV off, against 0.57. Six conduction edges by internal photoemission were from 0.4 eV too low to 1.4 eV too high. These figures are from before hydrogen was tethered to the anions in the melt. The channel's gap, which the barrier for electrons subtracts, is unchecked, as are the density, the permittivity and the bonds.", "properties": {}}, "caveats": ["By our own rule, a cell is partly crystallised if its cations' strongest Bragg peak is over half a perfect crystal's. Glassy ones have 0.15 to 0.4 of it, and some lie between.", "The hybrid's gaps of these glasses can miss those of real films by about 2 eV either way. Silica's is 9.9 eV against a measured 8.9 (Afanas'ev and Stesmans, 2000)."], "quench_ps": 13.8, "partly_crystallised": false, "density_g_cm3": 4.216, "optical_permittivity_zz": 3.293, "gap_ev": {"r2scan": 4.418, "hse06": 5.435, "dielectric_dependent_pbe0": 6.674, "dielectric_dependent_pbe0_with_vibrations": 6.559}, "cations": {"Al": {"anions_around": 4.5, "median_bond_angstrom": 1.802}, "Y": {"anions_around": 6.5, "median_bond_angstrom": 2.312}}, "largest_force_left_ev_angstrom": 0.057, "structure_from_learned_potential": {"lattice_angstrom": [[11.259, 0.0, 0.0], [0.0, 11.259, 0.0], [0.0, 0.0, 11.259]], "sites_fractional": [["O", 0.1053, 0.8496, 0.4621], ["O", 0.8173, 0.3859, 0.1896], ["O", 0.0804, 0.5964, 0.4277], ["Y", 0.7418, 0.2321, 0.0479], ["O", 0.4668, 0.7083, 0.6565], ["Al", 0.6093, 0.4658, 0.8657], ["O", 0.0072, 0.4734, 0.6544], ["O", 0.7714, 0.028, 0.6456], ["O", 0.944, 0.3155, 0.9972], ["Y", 0.852, 0.2038, 0.6205], ["O", 0.2993, 0.7146, 0.8602], ["Al", 0.209, 0.8019, 0.5863], ["O", 0.3152, 0.7611, 0.4727], ["O", 0.7061, 0.3241, 0.5537], ["Al", 0.5601, 0.5979, 0.3123], ["O", 0.4865, 0.8424, 0.2807], ["Al", 0.9658, 0.3673, 0.145], ["Y", 0.4041, 0.8732, 0.779], ["Al", 0.5822, 0.9081, 0.3817], ["Al", 0.2913, 0.2626, 0.8402], ["Al", 0.0056, 0.2177, 0.8901], ["O", 0.4606, 0.2349, 0.4237], ["O", 0.1588, 0.2449, 0.9243], ["Al", 0.1411, 0.7428, 0.8431], ["O", 0.9746, 0.066, 0.9026], ["O", 0.0439, 0.2786, 0.2433], ["O", 0.3893, 0.5738, 0.3509], ["O", 0.1995, 0.6474, 0.6423], ["O", 0.7439, 0.9042, 0.3906], ["O", 0.9709, 0.2824, 0.4829], ["O", 0.7434, 0.5363, 0.8933], ["Al", 0.7589, 0.0307, 0.2785], ["O", 0.4022, 0.2716, 0.9461], ["O", 0.1558, 0.7082, 0.2434], ["O", 0.2678, 0.0213, 0.3872], ["O", 0.0538, 0.6149, 0.888], ["Y", 0.1299, 0.0353, 0.7392], ["Y", 0.5238, 0.9575, 0.1145], ["Y", 0.8708, 0.5685, 0.7537], ["O", 0.6244, 0.0829, 0.9885], ["Y", 0.2938, 0.8458, 0.3007], ["O", 0.9527, 0.8168, 0.2205], ["O", 0.5335, 0.969, 0.5162], ["O", 0.2902, 0.5143, 0.061], ["O", 0.8383, 0.0956, 0.1555], ["Y", 0.5427, 0.1961, 0.8346], ["O", 0.1602, 0.0195, 0.1184], ["Al", 0.501, 0.1739, 0.2822], ["Y", 0.3624, 0.5545, 0.7389], ["O", 0.246, 0.4028, 0.7794], ["O", 0.3468, 0.8522, 0.0901], ["O", 0.1113, 0.8278, 0.9805], ["O", 0.7263, 0.8843, 0.177], ["Y", 0.8846, 0.861, 0.5569], ["Al", 0.2317, 0.9278, 0.0154], ["O", 0.0518, 0.4959, 0.1314], ["Y", 0.9698, 0.9749, 0.0835], ["Al", 0.7999, 0.7775, 0.2888], ["Al", 0.9634, 0.196, 0.3548], ["O", 0.5658, 0.6928, 0.4511], ["O", 0.3364, 0.3457, 0.2566], ["O", 0.8285, 0.6789, 0.0644], ["Y", 0.4173, 0.6714, 0.0296], ["Y", 0.7168, 0.3311, 0.3578], ["O", 0.2534, 0.3998, 0.4614], ["Y", 0.4444, 0.3805, 0.0992], ["O", 0.5621, 0.9981, 0.7611], ["O", 0.6893, 0.5598, 0.642], ["O", 0.7592, 0.2072, 0.8329], ["Y", 0.2188, 0.1554, 0.2428], ["Al", 0.4168, 0.6474, 0.4938], ["O", 0.9466, 0.6984, 0.6415], ["O", 0.571, 0.4501, 0.3783], ["Al", 0.6165, 0.6905, 0.602], ["O", 0.486, 0.5565, 0.89], ["O", 0.8108, 0.1522, 0.3736], ["O", 0.9996, 0.0169, 0.584], ["Al", 0.0582, 0.602, 0.5821], ["Al", 0.7362, 0.8031, 0.0402], ["Y", 0.3733, 0.0978, 0.5467], ["Al", 0.6359, 0.9559, 0.6299], ["Al", 0.0399, 0.7381, 0.3566], ["Al", 0.4075, 0.3972, 0.4083], ["O", 0.5621, 0.3771, 0.7462], ["O", 0.115, 0.8415, 0.7263], ["O", 0.2812, 0.9836, 0.8807], ["Y", 0.2036, 0.5099, 0.2941], ["Al", 0.1166, 0.02, 0.4704], ["O", 0.5287, 0.5594, 0.1534], ["O", 0.7066, 0.6481, 0.2667], ["Y", 0.1473, 0.4513, 0.9528], ["O", 0.4528, 0.4922, 0.5629], ["O", 0.1841, 0.139, 0.5648], ["O", 0.5995, 0.0479, 0.2927], ["O", 0.5834, 0.7961, 0.0002], ["Al", 0.6032, 0.4316, 0.6029], ["Y", 0.0197, 0.6861, 0.0858], ["O", 0.0127, 0.2299, 0.7348], ["O", 0.6994, 0.8133, 0.6404], ["O", 0.295, 0.9319, 0.6349], ["Y", 0.7174, 0.5326, 0.0983], ["O", 0.8918, 0.7345, 0.4104], ["O", 0.3637, 0.1797, 0.729], ["Y", 0.1281, 0.3297, 0.5921], ["Y", 0.7665, 0.0173, 0.8489], ["O", 0.5996, 0.269, 0.2075], ["O", 0.05, 0.0708, 0.3397], ["O", 0.4006, 0.1074, 0.184], ["O", 0.6186, 0.3718, 0.9923], ["O", 0.8379, 0.8835, 0.9584]]}, "structure_after_r2scan": {"lattice_angstrom": [[11.235, 0.014, -0.234], [0.014, 11.458, -0.171], [-0.234, -0.171, 11.039]], "sites_fractional": [["O", 0.1227, 0.8595, 0.4537], ["O", 0.831, 0.384, 0.172], ["O", 0.0779, 0.6134, 0.4233], ["Y", 0.736, 0.2329, 0.0566], ["O", 0.469, 0.6918, 0.6589], ["Al", 0.6114, 0.4522, 0.865], ["O", 0.0045, 0.4724, 0.6298], ["O", 0.776, 0.0167, 0.6627], ["O", 0.9992, 0.3489, 0.9715], ["Y", 0.8477, 0.1773, 0.5929], ["O", 0.3034, 0.7041, 0.8612], ["Al", 0.2165, 0.7992, 0.5809], ["O", 0.3123, 0.7383, 0.4671], ["O", 0.7106, 0.3134, 0.5599], ["Al", 0.5853, 0.5927, 0.3244], ["O", 0.4851, 0.8417, 0.2811], ["Al", 0.9808, 0.3744, 0.1294], ["Y", 0.4283, 0.8545, 0.7913], ["Al", 0.5806, 0.9099, 0.3846], ["Al", 0.2795, 0.2603, 0.8291], ["Al", 0.0021, 0.2232, 0.8748], ["O", 0.4484, 0.2426, 0.429], ["O", 0.1542, 0.1823, 0.8669], ["Al", 0.1433, 0.733, 0.8184], ["O", 0.9275, 0.1124, 0.946], ["O", 0.042, 0.2602, 0.2107], ["O", 0.4011, 0.5492, 0.349], ["O", 0.1901, 0.6557, 0.6547], ["O", 0.739, 0.9054, 0.4001], ["O", 0.9564, 0.2868, 0.441], ["O", 0.7553, 0.502, 0.8972], ["Al", 0.7506, 0.0279, 0.2898], ["O", 0.3752, 0.2894, 0.9522], ["O", 0.1522, 0.719, 0.2369], ["O", 0.2718, 0.0251, 0.3812], ["O", 0.0571, 0.6132, 0.8812], ["Y", 0.1693, 0.0299, 0.7343], ["Y", 0.5119, 0.9627, 0.1172], ["Y", 0.8722, 0.5413, 0.751], ["O", 0.6146, 0.0858, 0.0076], ["Y", 0.2924, 0.8472, 0.3023], ["O", 0.9472, 0.8189, 0.2227], ["O", 0.5344, 0.9681, 0.5212], ["O", 0.2968, 0.5282, 0.0773], ["O", 0.8422, 0.1075, 0.1856], ["Y", 0.5294, 0.1995, 0.8499], ["O", 0.1654, 0.0177, 0.1074], ["Al", 0.5077, 0.1824, 0.2906], ["Y", 0.3718, 0.5387, 0.74], ["O", 0.2332, 0.3988, 0.7763], ["O", 0.342, 0.8454, 0.0969], ["O", 0.1096, 0.8256, 0.9624], ["O", 0.7223, 0.892, 0.1812], ["Y", 0.8974, 0.8583, 0.5915], ["Al", 0.2314, 0.9162, 0.0097], ["O", 0.0542, 0.5099, 0.1364], ["Y", 0.9719, 0.9907, 0.0968], ["Al", 0.8024, 0.7874, 0.2998], ["Al", 0.9472, 0.1811, 0.3156], ["O", 0.5672, 0.6905, 0.4558], ["O", 0.3197, 0.3448, 0.2569], ["O", 0.8175, 0.6857, 0.0483], ["Y", 0.4232, 0.6714, 0.0376], ["Y", 0.7511, 0.3411, 0.3701], ["O", 0.2293, 0.4091, 0.4609], ["Y", 0.4417, 0.3878, 0.1128], ["O", 0.5625, 0.9991, 0.7672], ["O", 0.6878, 0.5527, 0.6497], ["O", 0.7244, 0.2134, 0.8509], ["Y", 0.2225, 0.1583, 0.237], ["Al", 0.4221, 0.6342, 0.4914], ["O", 0.9416, 0.6862, 0.6585], ["O", 0.6225, 0.468, 0.4126], ["Al", 0.6209, 0.684, 0.6103], ["O", 0.4986, 0.5563, 0.896], ["O", 0.803, 0.1419, 0.3924], ["O", 0.9966, 0.0228, 0.5715], ["Al", 0.0522, 0.6048, 0.5785], ["Al", 0.7323, 0.8139, 0.0379], ["Y", 0.3791, 0.0939, 0.5452], ["Al", 0.6378, 0.9497, 0.6391], ["Al", 0.0403, 0.7517, 0.354], ["Al", 0.3782, 0.3915, 0.4147], ["O", 0.5475, 0.3777, 0.7375], ["O", 0.1089, 0.8482, 0.7125], ["O", 0.3043, 0.9659, 0.8852], ["Y", 0.2016, 0.5289, 0.2894], ["Al", 0.1121, 0.0222, 0.4606], ["O", 0.5427, 0.5591, 0.1634], ["O", 0.7232, 0.6538, 0.2726], ["Y", 0.1559, 0.4681, 0.9511], ["O", 0.4449, 0.4807, 0.5557], ["O", 0.1861, 0.1358, 0.5604], ["O", 0.5925, 0.0494, 0.3006], ["O", 0.5768, 0.8104, 0.9864], ["Al", 0.6048, 0.4265, 0.5865], ["Y", 0.0129, 0.6979, 0.0728], ["O", 0.9764, 0.2503, 0.7219], ["O", 0.6967, 0.8089, 0.6553], ["O", 0.311, 0.9203, 0.6372], ["Y", 0.7252, 0.5349, 0.0969], ["O", 0.9014, 0.7571, 0.4258], ["O", 0.3611, 0.1724, 0.7297], ["Y", 0.1057, 0.3235, 0.5757], ["Y", 0.7567, 0.0297, 0.8635], ["O", 0.6078, 0.2788, 0.2284], ["O", 0.0471, 0.065, 0.3217], ["O", 0.4053, 0.1219, 0.1818], ["O", 0.6044, 0.3652, 0.9975], ["O", 0.8396, 0.8961, 0.9695]]}, "run_times": ["r²SCAN and HSE06 on the channel in our DFT code, 2 runs (3 to 12 atoms): 8 to 30 s each on 16 vCPUs (AMD EPYC, Intel Xeon).", "melt, quench and vibrations of the glass with PET-MAD, 6 runs (110 atoms): 1,494 to 2,301 s each on 4 vCPUs (AMD EPYC).", "r²SCAN relaxation of the glass in our DFT code, 6 runs (110 atoms): 90 to 662 s each on 16 vCPUs (AMD EPYC, Intel Xeon).", "levels of the glass in our DFT code, once with HSE06 and twice with dielectric-dependent PBE0, 6 runs (110 atoms): 173 to 328 s each on 16 vCPUs (AMD EPYC, Intel Xeon).", "melt and quench of the film with PET-MAD, 16 runs (132 atoms): 1,125 to 2,177 s each on 4 vCPUs (AMD EPYC, Intel Xeon).", "relaxation of the sheet on the film with PET-MAD and D3, 16 runs (168 atoms): 234 to 1,370 s each on 4 vCPUs (AMD EPYC, Intel Xeon).", "r²SCAN+rVV10 relaxation of the stack in our DFT code, 16 runs (168 atoms): 54 to 119 s each on 16 vCPUs (AMD EPYC)."]}